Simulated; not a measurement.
{"property": "migration barrier of a dopant or an impurity", "host": "CdTe", "host_structure": "zinc-blende", "guest": "Ag", "defect": "interstitial Ag", "charge": 1, "unpaired_electrons": 0, "choice_of_charge": "A rough first look in r²SCAN tried the charges +2, +1 and 0, and set aside +2 and 0, for which it had no lowest form that held its carriers. This one was taken as the only one left. It needn't be the stable one at a given Fermi level.", "definition": "The highest point of the lowest path that was found on which the guest can travel without end in at least one direction, counted from the defect's lowest form (a form is a relaxed local minimum), at a fixed charge and spin. As for diffusion in equilibrium, the path needn't pass through that form, though a guest that starts there has to get out of it first. The guest may take a host atom's site while that atom stays beside it (within 3.3 Å for the lowest form, unless the path has a lower one, and about 4.7 Å on the way, or 0.3 Å more in the larger cell). It leaves out the energy to form the defect, and any trapping at others.", "method": "Plane-wave PAW DFT in our DFT code, on the host's r²SCAN lattice, with the supercell fixed and all atoms free. Forms were relaxed from many starts and joined by climbing-image elastic bands, in r²SCAN at 420 eV, in 64 sites with 2×2×2 k-points. The search then went on from its low forms and hops in 128 sites with one mean-value k-point. In all it took 44 relaxations and 10 bands in r²SCAN. r²SCAN's barrier is from single points on the deciding structures, at 520 eV with 2×2×2 k-points. HSE06's adds to each of those the change from r²SCAN to HSE06 in the 64-site cell, where both relaxed the forms and the bands. HSE06 had no search of its own. The barrier has no spin polarisation. Single points at 420 eV, with the searches' k-points, then tested the lowest form and the highest saddle against r²SCAN's triplet and, if that lay under 2.5 eV above, against a start with opposite spins. Warnings about magnetism can come from those. A charged cell has a uniform background, and no correction, which would nearly cancel in a barrier. There is no zero-point, thermal, spin–orbit or added dispersion term.", "known_errors": "Against measured barriers of interstitials, r²SCAN missed 13 in covalent semiconductors, mostly silicon, by 0.11 eV on average (at worst 0.75 too low); 5 of H, Li and He in TiO₂, SnO₂ and In₂O₃ by 0.42 eV on average (at worst 1.15 too low); and 10 loosely measured ones, most in nitrides, by 0.43 eV on average (at worst 1.15 too low). HSE06 did about as well. None was of a halogen or in HfO₂, ZrO₂ or Al₂O₃, and a measured barrier can include trapping or be along a harder direction. The search can miss a lower form or path. A second one, with other random starts and twice the effort, moved 3 of 97 barriers by over 0.1 eV. VASP, on the same structures, came within 0.02 eV of 18 r²SCAN barriers of closed-shell defects in hosts with a gap, on average, and 0.11 at worst.", "migration_barrier_eV": {"r2SCAN": 0.14, "HSE06": 0.18}, "r2SCAN_barrier_is_for_travel": "in all three dimensions", "directions": {"about": "These are r²SCAN's as relaxed, and those by extent count from form A. Directions and planes are in the conventional cell, and stand for their equivalents, which together may span more dimensions than one path does. All but the lowest had a lighter search, and so are upper bounds.", "r2SCAN_barriers_by_extent_of_travel_eV": {"in all three dimensions": 0.14}}, "path": {"about": "Structures and energies here are r²SCAN's as relaxed, before the final single points, and energies count from form A. A letter stands for all of a form's copies by symmetry, and a hop may be taken either way. Up to five of the lowest forms are listed, with those on the path. Other atoms than those named may lie well off their sites.", "forms": {"A": {"r2SCAN_energy_eV": 0.0, "is": "Ag between the sites. Nearest to the guest are 4 Te at 2.89 to 2.91 Å and 6 Cd at 3.32 to 3.37 Å."}, "B": {"r2SCAN_energy_eV": 0.14, "is": "Ag between the sites. Nearest to the guest are 4 Cd at 2.97 to 3.00 Å and 6 Te at 3.22 to 3.30 Å."}}, "hops": [{"hop": 1, "between": ["A", "A"], "largest_moves": "Ag by 4.6 Å", "r2SCAN_energies_along_it_eV": [0.0, 0.05, 0.14, 0.14, 0.1, 0.06, 0.0], "is_the_highest": true}], "a_sequence_of_hops_that_repeats": [1], "at_the_highest_saddle": "Nearest to the guest are 3 Cd at 2.92 to 2.93 Å, 3 Te at 3.04 Å, 1 Cd at 3.26 Å and 3 Te at 3.53 Å."}, "r2SCAN_as_relaxed_by_sites_in_the_supercell_eV": {"64": 0.14, "128": 0.14, "64, for the larger cell's form and saddle": 0.14}, "structures": {"about": "The cells are the host's r²SCAN ones. The atoms are those within 4.5 Å of the guest, in Å from it, as r²SCAN relaxed them. The saddle needn't lie beside the lowest form.", "space_group": "F-43m (216)", "conventional_cell_ang": [[6.557, 0.0, 0.0], [0.0, 6.557, 0.0], [0.0, 0.0, 6.557]], "supercell_ang": [[0.0, 13.115, 13.115], [13.115, 0.0, 13.115], [13.115, 13.115, 0.0]], "lowest_form": ["Ag 0.00 0.00 0.00", "Te -1.65 -1.67 1.68", "Te -1.65 1.68 -1.67", "Te 1.69 -1.66 -1.67", "Te 1.69 1.68 1.67", "Cd -3.32 0.00 0.01", "Cd 0.03 -3.34 -0.01", "Cd 0.02 0.01 -3.34", "Cd 0.02 0.01 3.34", "Cd 0.03 3.35 0.00", "Cd 3.37 0.00 0.01"], "highest_saddle": ["Ag 0.00 0.00 0.00", "Cd -1.49 2.02 1.50", "Cd -1.49 -1.50 -2.02", "Cd 2.02 -1.49 1.49", "Te -3.02 0.25 -0.25", "Te 0.25 0.25 3.02", "Te 0.25 -3.02 -0.25", "Cd 1.89 1.88 -1.88", "Te 3.52 0.23 -0.23", "Te 0.22 3.52 -0.23", "Te 0.22 0.23 -3.52"]}, "warnings_in_any_run_including_those_set_aside": {"cutoff_below_recommended": "The cutoff of 420 eV is below the recommended 500 eV.", "lost_moment": "An atom or the cell lost its initial magnetic moment.", "neb_end_point": "The last end point is roughly 0.005 eV above its minimum, with a residual force of 0.0326 eV/Å, so the barrier from this end point is underestimated.", "no_starting_moments": "The calculation may have missed a lower-energy magnetic state."}, "run_times": ["a first look at one charge, with several r²SCAN relaxations side by side, in our DFT code (65 atoms): 1,626 s on 16 vCPUs (AMD EPYC).", "a stretch of the search, which is many r²SCAN relaxations and elastic bands, in our DFT code, 3 runs (65 to 129 atoms): 2,610 to 6,195 s each on 16 vCPUs (AMD EPYC).", "r²SCAN single point, in our DFT code, 2 runs (65 atoms): 120 to 121 s each on 16 vCPUs (AMD EPYC).", "r²SCAN single point, at the higher cutoff and on the finer mesh, in our DFT code, 3 runs (129 atoms): 428 to 464 s each on 16 vCPUs (AMD EPYC).", "relaxations in r²SCAN and then in HSE06, in our DFT code, 2 runs (65 atoms): 870 to 882 s each on 16 vCPUs (AMD EPYC).", "elastic bands in r²SCAN and then in HSE06, with their ends' relaxations, in our DFT code (65 atoms): 2,063 s on 32 vCPUs (AMD EPYC).", "HSE06 single point, in our DFT code (65 atoms): 645 s on 16 vCPUs (AMD EPYC).", "r²SCAN single points that test a closed shell against spin-polarised states, in our DFT code (129 atoms): 905 s on 16 vCPUs (AMD EPYC).", "r²SCAN and HSE06 single points that test a closed shell against spin-polarised states, in our DFT code, 2 runs (65 atoms): 3,953 to 4,897 s each on 16 vCPUs (AMD EPYC)."]}